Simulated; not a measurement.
{"formula": "HfTiNi2Ge4", "space_group": "P4mm", "property": "relaxed structure and formation energy", "method": {"name": "r²SCAN", "program": "dft", "known_error": "On magnetic metals in our tests, it missed measured formation enthalpies by 0.08 eV per atom and volumes by 2% on average. Its competing phases and elements may have used any of our builds. Put on one zero, their energies agreed within 0.13 meV per atom in nine of ten, but about one magnetic run in fifty ended in another state."}, "notes": ["A learned potential took the relaxation's first steps, and DFT finished it. No distortion of lower symmetry was looked for, except any that an order of spins or orbitals brings, so the crystal may be unstable against one.", "The values with spin–orbit coupling rest on a further run, with no atom moved and the spins started along c. All the others leave it out.", "The hull is built from a list of measured and predicted phases of these elements, in the same method. Most of those were relaxed by a learned potential and then loosely by DFT, which in a few left the potential's cell as it was.", "In our tests the cohesive energies of 22 transition metals missed by 0.4 eV per atom on average, and a compound carries its elements' errors in proportion.", "The states at the Fermi level are averaged over about 0.1 eV.", "A label such as Ge1 counts that element's sites, in the structure's order.", "Our list of phases has no other structure of this formula, so none was compared."], "caution": "Some of these results are doubtful; see the notes after them.", "values": {"formation_energy_eV_per_atom": -0.473, "energy_above_hull_meV_per_atom": 109, "cohesive_energy_eV_per_atom": 4.96, "band_gap_eV": 0.0, "states_at_fermi_level_per_eV_per_atom": 0.58, "unenhanced_sommerfeld_coefficient_mJ_per_K2_per_mol_of_atoms": 1.37, "density_g_per_cm3": 8.69, "volume_Å3_per_atom": 15.14, "magnetic_order": "ferromagnetic", "kind_of_order_is_decided_in_this_method": false, "net_moment_μB_per_formula_unit": 1.15, "formation_energy_with_spin_orbit_eV_per_atom": -0.472, "band_gap_with_spin_orbit_eV": 0.0, "states_at_fermi_level_with_spin_orbit_per_eV_per_atom": 0.58, "dimensions_of_bonding": 3, "is_polar": true, "nearest_neighbours_Å": {"Ni–Ge": 2.37, "Ge–Ge": 2.63, "Ti–Ge": 2.73, "Hf–Ge": 2.77}, "neighbours": {"Hf": "8 Ge (4 at 2.77 and 4 at 2.87 Å) and 4 Ni at 2.98 Å [distorted cuboctahedron]", "Ti": "8 Ge (4 at 2.73 and 4 at 2.76 Å) and 4 Ni at 2.87 Å [distorted cuboctahedron]", "Ni": "4 Ge (2 at 2.37 and 2 at 2.38 Å), 4 Ni at 2.63 Å, 2 Ti at 2.87 Å and 2 Hf at 2.98 Å [cuboctahedron]", "Ge1": "4 Ni at 2.38 Å and 4 Ti at 2.73 Å", "Ge2": "4 Ni at 2.37 Å and 4 Hf at 2.77 Å", "Ge3": "4 Ge at 2.63 Å, 2 Ti at 2.76 Å and 2 Hf at 2.87 Å"}, "shortest_distances_of_other_pairs_Å": {"Hf–Hf": 3.72, "Ti–Ti": 3.72}, "lowest_mixture_of_other_formulas": [{"formula": "HfNiGe", "space_group": "F-43m", "share_of_atoms": 0.375, "formation_energy_eV_per_atom": -0.802, "structure_is_by_analogy": true}, {"formula": "TiNiGe", "space_group": "F-43m", "share_of_atoms": 0.375, "formation_energy_eV_per_atom": -0.749, "structure_is_by_analogy": true}, {"formula": "Ge", "share_of_atoms": 0.25}], "energy_above_that_mixture_meV_per_atom": 109}, "structure": {"cell": {"a": 3.724, "c": 8.735}, "sites": [["Hf", "1a", 0, 0, 0], ["Ti", "1b", 0.5, 0.5, 0.4828], ["Ni", "2c", 0.5, 0, 0.7333], ["Ge", "1a", 0, 0, 0.5637], ["Ge", "1b", 0.5, 0.5, 0.9018], ["Ge", "2c", 0.5, 0, 0.2493]], "relaxed_in": "r²SCAN", "before_relaxation": {"source": "a calculated one from the Open Quantum Materials Database", "space_group": "P4mm", "cell": {"a": 3.774, "c": 8.658}, "sites": [["Hf", "1a", 0, 0, 0], ["Ti", "1b", 0.5, 0.5, 0.4892], ["Ni", "2c", 0.5, 0, 0.7375], ["Ge", "1a", 0, 0, 0.5657], ["Ge", "1b", 0.5, 0.5, 0.9085], ["Ge", "2c", 0.5, 0, 0.2529]]}}, "notes_on_the_results": {"notes": ["The formation energy is relative to hcp Hf, ω-Ti (lower in r²SCAN than its usual form), ferromagnetic fcc Ni and diamond Ge.", "The magnetic order is undecided, since the lowest states are too close to rank with confidence. DFT often gives a metal weak moments that the real one lacks, so this one's may not be real."]}, "run_times": {"relaxation_and_ground_state": ["The learned potential PET-OMat, first guess at the structure, which DFT may not use (8 atoms): 13 s on 4 vCPUs (AMD EPYC).", "r²SCAN single point, 10 runs: from 11 s (8 atoms, 256 k-points, light settings) to 50 s (16 atoms, 128 k-points, spin-polarised, light settings) on 4 vCPUs (AMD EPYC), summing to 5.3 min.", "r²SCAN single point, 2 runs (16 atoms, spin-polarised): 25 s (128 k-points, light settings) and 31 s (392 k-points) on 16 vCPUs (AMD EPYC).", "r²SCAN relaxation (8 atoms, 294 k-points, spin-polarised, 6 steps): 18 s on 16 vCPUs (AMD EPYC).", "r²SCAN relaxation (8 atoms, 294 k-points, 5 steps): 22 s on 4 vCPUs (AMD EPYC).", "r²SCAN single point, 2 runs (16 atoms, 128 k-points, spin-polarised, light settings): 71 to 76 s each on 16 vCPUs (AMD EPYC).", "r²SCAN single point with band energies (8 atoms, 784 k-points, bands at 178 k-points, spin-polarised): 25 s on 16 vCPUs (AMD EPYC).", "r²SCAN single point with density of states (8 atoms, 144 k-points, 1,152-point k-mesh for the density of states, spin-polarised): 35 s on 4 vCPUs (AMD EPYC).", "r²SCAN+SOC single point with density of states (8 atoms, 144 k-points, 1,152-point k-mesh for the density of states): 31 s on 16 vCPUs (AMD EPYC).", "Together these used 1.7 vCPU-hours."]}}